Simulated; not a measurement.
{"formula": "In2SbAs", "space_group": "P-4m2", "property": "core-level shift in X-ray photoemission", "of": {"line": "As 3d", "reference": "arsenic, in space group 166"}, "method": {"name": "r²SCAN without spin–orbit coupling, with a core electron taken out of one atom in a supercell of 32 atoms, and the valence electrons relaxed (ΔSCF). Our own script subtracts the reference crystal's result", "program": "VASP 6.6.1", "known_error": "In our tests on 43 lines of metals it missed the measured shifts by 0.3 eV on average, and Pd's and Pt's in intermetallics were about 0.6 too high."}, "notes": ["A positive shift is a higher binding energy than the reference's. The initial-state part is from the level's depth in the ground state, and the screening part is positive where the hole is screened less well than in the reference. Satellites, vibrations and surfaces are left out.", "The level's depth is from the crystal's own cell, and the screening part from two runs of the supercell with the same settings, with the hole and without. There the hole's atom is a species of its own, and the others may have softer PAW files.", "The reference was calculated at its measured structure."], "caution": "Some of these results are doubtful; see the notes after them.", "structure": {"cell": {"a": 4.456, "c": 6.309}, "sites": [["In", "2g", 0, 0.5, 0.2669], ["Sb", "1a", 0, 0, 0], ["As", "1c", 0.5, 0.5, 0.5]], "relaxed_in": "r²SCAN+rVV10", "starting_structure": "an ordered model of a disordered alloy, made by putting other elements into a structure from the Materials Project or the Crystallography Open Database and relaxing it with the learned potential PET-OMat"}, "values": {"binding_energy_from_the_fermi_level_eV": 40.31, "binding_energy_shift_eV": -1.39, "initial_state_part_eV": -1.29, "screening_part_eV": -0.1, "counted_from": "the Fermi level", "reference_counted_from": "the Fermi level"}, "ground_state": {"method": "r²SCAN+rVV10", "program": "our DFT code", "energy_above_hull_meV_per_atom": 23, "magnetic_order": "none"}, "notes_on_the_results": {"notes": ["The crystal has too few states at the Fermi level to take the hole's electron, so the supercell is left charged, with no correction for that. The energies may be too low by 0.1 to 0.3 eV.", "In the supercell of the reference, arsenic, the hole raises the Fermi level by 0.2 eV, so these energies may all be too low by up to that much.", "The remaining notes are on the crystal's structure and ground state.", "Another structure of this formula, one from Alexandria in space group I-42d, lies 13 meV per atom below the crystal.", "The ground state's bands, in r²SCAN+rVV10, touch or overlap only slightly, and that functional can close a real gap."]}, "run_times": {"this_property": ["VASP, r²SCAN ground state with its core levels, 2 runs: 33 s (2 atoms, 5,488 k-points) and 50 s (4 atoms, 1,694 k-points) on 16 vCPUs.", "VASP, r²SCAN ΔSCF core-level binding energy from a ground state and a core-hole run, 3 runs (32 atoms): from 2.3 min (3×3×3 k-mesh) to 2.6 min (28 k-points) on 16 vCPUs, summing to 7.3 min.", "Together these used 2.3 vCPU-hours.", "Its runs, timed or not, include those on its reference."]}}